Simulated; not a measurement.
{"material": "HfO2 with La on 12.5% of the cation sites and compensating vacancies on 3.12% of the O sites, as a (001) film at -2% biaxial strain", "series": ["HfO2 with 2n La on cation sites and n anion vacancies, in a cell of 32 formula units, as a (001) film at -2% strain: the number n changes", "Fluorite oxides with 4 La on cation sites and 2 anion vacancies, in a cell of 32 formula units, as a (001) film at -2% strain: the host changes", "HfO2 with 4 X on cation sites and 2 anion vacancies, in a cell of 32 formula units, as a (001) film at -2% strain: the element X changes", "HfO2 with 4 La on cation sites and 2 anion vacancies, in a cell of 32 formula units, as a (001) film: the strain changes"], "method": "Plane-wave PAW DFT in our DFT code, with static nuclei, in a neutral periodic cell of 32 formula units, Hf28La4O62. Structures were searched with the learned potential PET-MAD, which also proposed the steps, and relaxed on r²SCAN+rVV10's forces at the k-point (¼, ¼, ¼). Values in r²SCAN, PBEsol and LDA are each relaxed again in that functional, on its own lattice, and HSE06's are single points on the r²SCAN+rVV10 structures. Energies, gaps and charges are taken on four k-points that include Γ, after a search for lower electronic states, which also tries spin in the main method, and in the others if the gap is narrow. A gap is between the last filled and the first empty level there, a defect's included. The smooth cutoff is centred at 570 eV, or 510 eV in HSE06. The film is a bulk cell with no surfaces, whose plane is held at this strain from the same composition's stress-free polar phase (positive is tensile). It can stretch and shear out of that plane. The polar phase's long axis is a, its polar and spacer layers alternate along b, and its polar axis is c. Space groups are those of the pure oxides. The starting state was tested for a plateau by relaxing its atoms further, towards 0.001 eV/Å, and then its cell if they moved, and any fall of over 0.5 meV per formula unit was kept. The reversed states and any minimum on a route weren't tested so. The cations are in one fixed quasi-random arrangement. Coordinations are Hoppe's effective ones, with their weighted bond lengths. The dopants' and vacancies' sites aren't searched again in the reversed state, so it can differ in energy. Uniform reversal is a climbing elastic band on which the rows of anions along c are held in step, as is the ions' net shift along a and b. The atoms are otherwise free. A barrier is its top over the starting state. That top wasn't tested for a second unstable direction, so a lower way may lie beside it. The polarisation is half the charge that a reversal moves along c, by Berry phases. Those phases, and the images' and the reversed state's energies, are at (¼, ¼, ¼). The steepest slope is the field along c at which the band's own path would run downhill throughout. Nothing is relaxed in a field, so it only estimates the intrinsic coercive field. Real films switch by nuclei and moving walls, at lower fields. The free path holds no atoms, and its barrier depends on the cell's size. It was searched with PET-MAD, on which its way between the saddles rests. The other methods have only the saddle that is highest in the main one.", "known_errors": ["The checks against measurements give mean differences, for r²SCAN+rVV10 unless another method is named. Our marks were set beforehand. A value's is in brackets, and changes between compositions or stresses have to be within 50% of their size, with 80% going the right way.", "The polarisation by the tetragonal route, against spontaneous ones inferred from Y-doped HfO2 films: 12% off on 3 values (mark 20%). This met our marks.", "That polarisation, against √3 times the remanent one of (111) HfO2 films with Ce, Y or Zr: 2.1 times as large on 5 values (mark 20%); the changes are 46% off; 2 of 2 go the right way. This missed our marks. A remanent value counts only the part of a film that is polar and switches.", "The steepest slope of a uniform reversal's energy against its polarisation, on the route where it's least, against the coercive fields along c of (111) HfO2 films with Ce, Y or Zr: 7.7 times as large on 5 values (mark 50%). This missed our marks. Films switch by nuclei and moving walls.", "Barriers have no measured values. Other dopants weren't checked, nor the effects of vacancies or strain.", "VASP's r²SCAN+rVV10 differs by 4% on 22 barriers (of 74 meV per formula unit on average).", "In undoped crystals, on 24 barriers (of 106 meV per formula unit on average), the differences from the RPA are 5% for r²SCAN+rVV10, 7% for r²SCAN, 5% for PBEsol, 9% for LDA and 12% for HSE06.", "The free path is searched twice, the second time harder, and the lower sound one is kept. ", "Our DFT code warns that the Berry phases' mesh is coarse, but 2×2×4 k-points changed 15 polarisations by 0.3% at most.", "Another quasi-random arrangement of the dopants changed 48 uniform barriers by 11% on average, and 37 meV per formula unit at most."], "doubts": ["Some of these results are doubtful; see the notes after them."], "starting_state": {"r²SCAN+rVV10": {"a_b_c_A": [5.163, 4.992, 5.221], "angles_deg": [89.5, 89.7, 90.0], "volume_per_cation_site_A3": 33.64, "by_element": {"La": {"coordination": 7.4, "bond_A": 2.422, "bader_charge_e": 2.14}, "Hf": {"coordination": 6.5, "bond_A": 2.113, "bader_charge_e": 2.71}, "O": {"coordination": 3.2, "bond_A": 2.125, "bader_charge_e": -1.36}}, "mean_anion_shifts_from_fluorite_A": {"tetragonal_along_a": 0.298, "polar_along_c": 0.223, "antipolar_along_c": 0.226}, "mean_stress_in_the_plane_GPa": -8.1}, "gap_eV": {"r²SCAN+rVV10": 4.41, "HSE06": 5.56}}, "uniform_reversal": {"by the tetragonal structure": {"motion": "The threefold oxygens go back through their fluorite sites, and the same layers end polar.", "no_band_to_a_reversed_state": "In r²SCAN+rVV10 the reversed state relaxed to a structure nearer to the tetragonal phase. It ended 0.45 Å rms from the pure tetragonal phase, with 7 atoms over 0.7 Å from its sites, and 23% of the way to the polar phase."}, "with the layers changing roles": {"motion": "The spacer layers turn polar as the polar ones turn into spacers. Halfway is the Pbcn structure, or the tetragonal one where the antipolar shift vanishes.", "no_band_to_a_reversed_state": "In r²SCAN+rVV10 the reversed state distorted past our own limits for counting it as that phase, or changed its variant. It ended 0.31 Å rms from the pure polar phase, with 6 atoms over 0.7 Å from its sites, and 23% of the way to the tetragonal phase."}, "across the cation planes": {"motion": "The threefold oxygens go on through a plane of cations, by the Pbcm structure. That moves charge the opposite way to the other two routes.", "barrier_meV_per_formula_unit": {"r²SCAN+rVV10": 186.1, "r²SCAN": 184.1, "PBEsol": 177.0, "HSE06": 191.9}, "polarisation_uC_per_cm2": {"r²SCAN+rVV10": 77.8, "r²SCAN": 77.9, "PBEsol": 78.6}, "reversed_state's_energy_meV_per_formula_unit": {"r²SCAN+rVV10": 76.0, "r²SCAN": 73.0, "PBEsol": 69.3}, "no_field": "In r²SCAN+rVV10, r²SCAN and PBEsol the band takes another way, or is too irregular for one.", "r²SCAN+rVV10": {"anions'_mean_travel_against_the_cations_A": 0.847, "effective_charge_of_an_anion_over_that_travel_e": -1.99, "images": {"charge_switched_uC_per_cm2": [0.0, 7.4, 14.8, 24.2, 36.9, 51.3, 65.9, 79.6, 91.0, 100.0, 107.1, 108.5, 110.4, 119.5, 126.7, 135.9, 137.5, 136.3, 139.2, 133.4, 132.7, 140.1, 148.0, 136.6, 153.3, 155.6, 155.7], "energy_meV_per_formula_unit": [0.0, 14.8, 51.0, 79.5, 103.0, 123.2, 135.0, 132.9, 126.0, 121.6, 123.0, 167.7, 180.1, 185.7, 168.0, 149.3, 134.0, 112.9, 94.7, 106.4, 129.7, 112.1, 105.9, 121.9, 108.6, 92.0, 76.0], "largest_force_left_eV_per_A": 0.08}}, "top": {"r²SCAN+rVV10": {"a_b_c_A": [5.163, 4.992, 5.236], "angles_deg": [90.3, 90.9, 90.0], "volume_per_cation_site_A3": 33.73, "by_element": {"La": {"coordination": 7.0, "bond_A": 2.392, "bader_charge_e": 2.14}, "Hf": {"coordination": 6.1, "bond_A": 2.097, "bader_charge_e": 2.7}, "O": {"coordination": 3.1, "bond_A": 2.108, "bader_charge_e": -1.36}}, "mean_anion_shifts_from_fluorite_A": {"tetragonal_along_a": 0.304, "polar_along_c": 0.88, "antipolar_along_c": 0.883}, "mean_stress_in_the_plane_GPa": -9.2}, "gap_eV": {"r²SCAN+rVV10": 3.41, "HSE06": 4.47}}}}, "lowest_free_path_found": {"search": "PET-MAD relaxed 2 paths, towards 1 reversed state. The one that was kept, by its r²SCAN+rVV10 top, began as the route across the cation planes, taken by single rows of oxygen. It has 15 high summits in PET-MAD, of which r²SCAN+rVV10 refined 1.", "barrier_meV_per_formula_unit": {"r²SCAN+rVV10": 80.6, "r²SCAN": 76.5, "PBEsol": 76.5, "HSE06": 78.1}, "PET-MAD": {"deepest_well_on_the_way_under_both_polar_states_meV_per_formula_unit": 3}, "r²SCAN+rVV10": {"barrier_eV_per_cell": 2.58, "barrier_over_the_lowest_uniform_one": 0.43, "rows_of_oxygen_at_the_top": {"under a fifth of the way": 0, "on their way": 1, "over four fifths of the way": 7}}, "top": {"r²SCAN+rVV10": {"a_b_c_A": [5.163, 4.992, 5.267], "angles_deg": [91.1, 91.5, 90.0], "volume_per_cation_site_A3": 33.92, "by_element": {"La": {"coordination": 7.0, "bond_A": 2.412, "bader_charge_e": 2.14}, "Hf": {"coordination": 6.4, "bond_A": 2.107, "bader_charge_e": 2.71}, "O": {"coordination": 3.2, "bond_A": 2.119, "bader_charge_e": -1.36}}, "mean_anion_shifts_from_fluorite_A": {"tetragonal_along_a": 0.252, "polar_along_c": 1.086, "antipolar_along_c": 1.036}, "mean_stress_in_the_plane_GPa": -8.2}, "gap_eV": {"r²SCAN+rVV10": 4.25, "HSE06": 5.37}}}, "changes": {"from": "HfO2 with La on 12.5% of the cation sites and compensating vacancies on 3.12% of the O sites, as a (001) film at 0% biaxial strain", "the barrier to uniform reversal across the cation planes, in meV per formula unit": {"r²SCAN+rVV10": -1.0, "r²SCAN": -5.5, "PBEsol": -3.6, "HSE06": -9.3, "methods_agree_on_the_sign": "too close to tell among these, but the polar phase isn't kept in LDA", "note": "The other case's record lists a doubt on this."}, "the barrier on the lowest free path found, in meV per formula unit": {"r²SCAN+rVV10": -0.7, "r²SCAN": -0.7, "PBEsol": 1.6, "HSE06": 0.7, "methods_agree_on_the_sign": "too close to tell among these, but the polar phase isn't kept in LDA", "note": "The other case's record lists a doubt on this."}, "the polarisation that reverses across the cation planes, in μC/cm²": {"r²SCAN+rVV10": 4.1, "r²SCAN": 3.4, "PBEsol": 4.3, "methods_agree_on_the_sign": "yes among these, but the polar phase isn't kept in LDA", "note": "The other case's record lists a doubt on this."}}, "r²SCAN+rVV10_structure_at_the_top_across_the_cation_planes": {"cell_A": [[10.326, 0.0, 0.0], [0.0, 9.984, 0.0], [-0.156, -0.062, 10.471]], "fractional_positions": {"La": "0.0001 0.0011 0.9603; 0.2476 0.4871 0.2026; 0.5007 0.4859 0.4655; 0.4937 0.7638 0.7122", "Hf": "0.0112 0.0049 0.4569; 0.9830 0.2388 0.2051; 0.9805 0.2458 0.7040; 0.0102 0.5201 0.9580; 0.0245 0.5114 0.4633; 0.9808 0.7303 0.2139; 0.9794 0.7325 0.7049; 0.2307 0.0047 0.2064; 0.2155 0.0084 0.7092; 0.2607 0.2420 0.9603; 0.2494 0.2294 0.4543; 0.2362 0.5185 0.7168; 0.2635 0.7452 0.9604; 0.2621 0.7399 0.4539; 0.5086 0.0180 0.9636; 0.5147 0.0029 0.4563; 0.4848 0.2321 0.2114; 0.4791 0.2326 0.7280; 0.4995 0.5139 0.9658; 0.4841 0.7421 0.2147; 0.7362 0.9995 0.2067; 0.7416 0.0123 0.7000; 0.7661 0.2491 0.9492; 0.7849 0.2515 0.4273; 0.7293 0.5152 0.2140; 0.7278 0.5108 0.7052; 0.7569 0.7304 0.9683; 0.7652 0.7360 0.4591", "O": "0.1349 0.1734 0.0999; 0.1217 0.1438 0.3371; 0.1150 0.1475 0.5874; 0.1281 0.1595 0.8297; 0.0520 0.4136 0.2625; 0.2064 0.4178 0.5103; 0.0618 0.4257 0.7221; 0.1782 0.4242 0.9679; 0.1140 0.6530 0.0826; 0.1176 0.6542 0.3456; 0.1195 0.6547 0.5899; 0.1205 0.6578 0.8348; 0.0576 0.9148 0.2559; 0.1928 0.9293 0.5048; 0.0461 0.9230 0.7305; 0.1986 0.9221 0.0186; 0.3758 0.0991 0.0879; 0.3709 0.0916 0.3333; 0.4033 0.1665 0.5639; 0.3705 0.1057 0.8422; 0.3656 0.3354 0.3433; 0.3382 0.3504 0.8064; 0.4016 0.3543 0.0710; 0.3764 0.6229 0.0776; 0.3793 0.6230 0.3327; 0.3539 0.6188 0.5885; 0.3701 0.6062 0.8397; 0.3105 0.8358 0.2550; 0.4305 0.8414 0.4947; 0.2930 0.8488 0.7804; 0.4438 0.8401 0.0013; 0.6087 0.1635 0.0540; 0.6340 0.1483 0.3200; 0.6424 0.1655 0.8058; 0.5713 0.4100 0.2467; 0.7009 0.3952 0.5167; 0.5489 0.4161 0.7040; 0.6673 0.4132 0.9900; 0.6173 0.6452 0.0901; 0.6291 0.6506 0.3340; 0.6392 0.6533 0.5843; 0.6266 0.6262 0.8465; 0.5645 0.9163 0.2791; 0.6908 0.9259 0.5182; 0.5405 0.9972 0.6913; 0.6789 0.9144 0.0311; 0.8518 0.1208 0.0908; 0.8833 0.0957 0.3280; 0.8573 0.1183 0.5758; 0.8714 0.1175 0.8218; 0.8118 0.3352 0.2482; 0.9555 0.3269 0.4826; 0.8170 0.3464 0.7538; 0.9376 0.3377 0.9952; 0.8649 0.5885 0.0905; 0.8747 0.5978 0.3447; 0.8751 0.5973 0.5881; 0.8741 0.6126 0.8378; 0.8132 0.8344 0.2796; 0.9310 0.8372 0.5242; 0.7900 0.8446 0.7867; 0.9165 0.8182 0.0426"}}, "notes_on_the_results": {"doubts": ["The cell that is listed as the polar phase is strongly distorted, and lies 25% of the way to the antipolar phase. The other energies count from it.", "In LDA, the polar phase distorted past our own limits for counting it as that phase, or changed its variant. It ended 0.46 Å rms from the pure polar phase, with 12 atoms over 0.7 Å from its sites, and 36% of the way to the antipolar phase."]}, "run_times": ["tighter r²SCAN+rVV10 relaxations of the phases in our DFT code, 7 runs (94 atoms): 67 to 113 s each on 8 vCPUs (AMD EPYC 9755, Intel Xeon).", "one route's r²SCAN+rVV10 relaxations and elastic bands in our DFT code, with starts and steps from PET-MAD, 3 runs (94 atoms): 274 to 4,034 s each on 8 vCPUs (AMD EPYC 9755).", "a search for paths with PET-MAD, and its r²SCAN+rVV10 saddles in our DFT code, 2 runs (94 atoms): 1,084 to 1,347 s each on 16 vCPUs (AMD EPYC 9755, Intel Xeon 6975P-C).", "r²SCAN+rVV10 single points in our DFT code, with a search for lower electronic states and Bader charges (94 atoms): 2,061 s on 8 vCPUs (AMD EPYC 9755).", "the phases, bands and saddle relaxed again in r²SCAN, in our DFT code, with steps from PET-MAD (94 atoms): 4,955 s on 8 vCPUs (AMD EPYC 9755).", "tighter r²SCAN relaxations of the phases in our DFT code (94 atoms): 498 s on 8 vCPUs (AMD EPYC 9755).", "r²SCAN single points in our DFT code, with a search for lower electronic states (94 atoms): 1,068 s on 8 vCPUs (AMD EPYC 9755).", "the phases, bands and saddle relaxed again in PBEsol, in our DFT code, with steps from PET-MAD (94 atoms): 3,511 s on 8 vCPUs (AMD EPYC 9755).", "tighter PBEsol relaxations of the phases in our DFT code (94 atoms): 386 s on 8 vCPUs (AMD EPYC 9755).", "PBEsol single points in our DFT code, with a search for lower electronic states (94 atoms): 240 s on 8 vCPUs (AMD EPYC 9755).", "the phases, bands and saddle relaxed again in LDA, in our DFT code, with steps from PET-MAD (94 atoms): 727 s on 8 vCPUs (AMD EPYC 9755).", "tighter LDA relaxations of the phases in our DFT code (94 atoms): 226 s on 8 vCPUs (AMD EPYC 9755).", "LDA single points in our DFT code, with a search for lower electronic states (94 atoms): 100 s on 8 vCPUs (AMD EPYC 9755).", "HSE06 single points in our DFT code, with a search for lower electronic states, 2 runs (94 atoms): 14 to 73 s each on one H100.", "r²SCAN+rVV10 single points in our DFT code, with a search for lower electronic states and Berry phases (94 atoms): 2,306 s on 8 vCPUs (Intel Xeon 6975P-C).", "r²SCAN single points in our DFT code, with a search for lower electronic states and Berry phases (94 atoms): 2,151 s on 8 vCPUs (AMD EPYC 9755).", "PBEsol single points in our DFT code, with a search for lower electronic states and Berry phases (94 atoms): 640 s on 8 vCPUs (AMD EPYC 9755)."]}